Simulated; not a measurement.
{"series": "Responses to fields and strains: GaN with 4 Mg on cation sites and 4 X on cation sites, in a cell of 48 formula units, as a film at -2% strain", "what_changes": "the element X", "about": "These values are gathered from the members' own records, and the series may have further members that aren't given here. A pair of members is compared in the methods that have both. The methods disagree on it if two put it in opposite orders, each by more than any stated margin, and it's otherwise too close to tell if one is within that margin. Signs are counted likewise. A percentage is null where the mean size is within the margin. Agreement between methods doesn't show that they're right.", "quantities": [{"quantity": "the wurtzite phase's static permittivity along c", "methods_and_checks": ["DFT, for one domain at 0 K, from structures that the learned potential PET-MAD proposed. Each functional has its own relaxations. Against measurements, the static permittivity of stress-free cells in r²SCAN+rVV10 had errors of +0 to +1% (2 values) in GaN."], "members": [{"member": "Ti", "r²SCAN+rVV10": 11.43, "r²SCAN": 11.54, "PBEsol": 12.2, "LDA": 11.75}, {"member": "Zr", "r²SCAN+rVV10": 11.7, "r²SCAN": 11.79, "PBEsol": 12.46, "LDA": 12.03}, {"member": "Hf", "r²SCAN+rVV10": 11.25, "r²SCAN": 11.33, "PBEsol": 11.96, "LDA": 11.54}, {"member": "Si", "r²SCAN+rVV10": 10.36, "r²SCAN": 10.47, "PBEsol": 11.0, "LDA": 10.56}], "agreement": {"margin": 0.05, "all methods": {"on_each_member's_sign": {"agree": 4, "disagree": 0}, "on_each_pair's_order": {"agree": 6, "disagree": 0}}, "r²SCAN against r²SCAN+rVV10": {"on_each_member's_sign": {"agree": 4, "disagree": 0}, "on_each_pair's_order": {"agree": 6, "disagree": 0}, "mean_difference": 0.0975, "mean_absolute_difference_as_percent_of_the_mean_size": 0.9, "mean_absolute_difference_in_changes_between_members_as_percent_of_their_mean_size": 2.6}, "PBEsol against r²SCAN+rVV10": {"on_each_member's_sign": {"agree": 4, "disagree": 0}, "on_each_pair's_order": {"agree": 6, "disagree": 0}, "mean_difference": 0.72, "mean_absolute_difference_as_percent_of_the_mean_size": 6.4, "mean_absolute_difference_in_changes_between_members_as_percent_of_their_mean_size": 10.5}, "LDA against r²SCAN+rVV10": {"on_each_member's_sign": {"agree": 4, "disagree": 0}, "on_each_pair's_order": {"agree": 6, "disagree": 0}, "mean_difference": 0.285, "mean_absolute_difference_as_percent_of_the_mean_size": 2.5, "mean_absolute_difference_in_changes_between_members_as_percent_of_their_mean_size": 10.0}}}, {"quantity": "the wurtzite phase's e33, in C/m²", "methods_and_checks": ["DFT, for one domain at 0 K, from structures that the learned potential PET-MAD proposed. Each functional has its own relaxations. This quantity wasn't checked against measurements in GaN."], "members": [{"member": "Ti", "r²SCAN+rVV10": 0.67, "r²SCAN": 0.6, "PBEsol": 0.65, "LDA": 0.72}, {"member": "Zr", "r²SCAN+rVV10": 0.92, "r²SCAN": 0.85, "PBEsol": 0.9, "LDA": 0.99}, {"member": "Hf", "r²SCAN+rVV10": 0.88, "r²SCAN": 0.81, "PBEsol": 0.85, "LDA": 0.93}, {"member": "Si", "r²SCAN+rVV10": 0.57, "r²SCAN": 0.5, "PBEsol": 0.54, "LDA": 0.62}], "agreement": {"margin": 0.015, "all methods": {"on_each_member's_sign": {"agree": 4, "disagree": 0}, "on_each_pair's_order": {"agree": 6, "disagree": 0}}, "r²SCAN against r²SCAN+rVV10": {"on_each_member's_sign": {"agree": 4, "disagree": 0}, "on_each_pair's_order": {"agree": 6, "disagree": 0}, "mean_difference": -0.07, "mean_absolute_difference_as_percent_of_the_mean_size": 9.2, "mean_absolute_difference_in_changes_between_members_as_percent_of_their_mean_size": 0.0}, "PBEsol against r²SCAN+rVV10": {"on_each_member's_sign": {"agree": 4, "disagree": 0}, "on_each_pair's_order": {"agree": 6, "disagree": 0}, "mean_difference": -0.025, "mean_absolute_difference_as_percent_of_the_mean_size": 3.3, "mean_absolute_difference_in_changes_between_members_as_percent_of_their_mean_size": 3.2}, "LDA against r²SCAN+rVV10": {"on_each_member's_sign": {"agree": 4, "disagree": 0}, "on_each_pair's_order": {"agree": 6, "disagree": 0}, "mean_difference": 0.055, "mean_absolute_difference_as_percent_of_the_mean_size": 7.2, "mean_absolute_difference_in_changes_between_members_as_percent_of_their_mean_size": 4.8}}}, {"quantity": "the wurtzite phase's d33 with its plane clamped, in pm/V", "methods_and_checks": ["DFT, for one domain at 0 K, from structures that the learned potential PET-MAD proposed. Each functional has its own relaxations. This quantity wasn't checked against measurements in GaN."], "members": [{"member": "Ti", "r²SCAN+rVV10": 1.74, "r²SCAN": 1.57, "PBEsol": 1.78, "LDA": 1.86}, {"member": "Zr", "r²SCAN+rVV10": 2.55, "r²SCAN": 2.38, "PBEsol": 2.65, "LDA": 2.72}, {"member": "Hf", "r²SCAN+rVV10": 2.42, "r²SCAN": 2.24, "PBEsol": 2.48, "LDA": 2.54}, {"member": "Si", "r²SCAN+rVV10": 1.34, "r²SCAN": 1.2, "PBEsol": 1.36, "LDA": 1.44}], "agreement": {"margin": 0.05, "all methods": {"on_each_member's_sign": {"agree": 4, "disagree": 0}, "on_each_pair's_order": {"agree": 6, "disagree": 0}}, "r²SCAN against r²SCAN+rVV10": {"on_each_member's_sign": {"agree": 4, "disagree": 0}, "on_each_pair's_order": {"agree": 6, "disagree": 0}, "mean_difference": -0.165, "mean_absolute_difference_as_percent_of_the_mean_size": 8.2, "mean_absolute_difference_in_changes_between_members_as_percent_of_their_mean_size": 2.8}, "PBEsol against r²SCAN+rVV10": {"on_each_member's_sign": {"agree": 4, "disagree": 0}, "on_each_pair's_order": {"agree": 6, "disagree": 0}, "mean_difference": 0.055, "mean_absolute_difference_as_percent_of_the_mean_size": 2.7, "mean_absolute_difference_in_changes_between_members_as_percent_of_their_mean_size": 6.0}, "LDA against r²SCAN+rVV10": {"on_each_member's_sign": {"agree": 4, "disagree": 0}, "on_each_pair's_order": {"agree": 6, "disagree": 0}, "mean_difference": 0.128, "mean_absolute_difference_as_percent_of_the_mean_size": 6.3, "mean_absolute_difference_in_changes_between_members_as_percent_of_their_mean_size": 4.9}}}, {"quantity": "the wurtzite phase's thickness coupling kt², in %", "methods_and_checks": ["DFT, for one domain at 0 K, from structures that the learned potential PET-MAD proposed. Each functional has its own relaxations. This quantity wasn't checked against measurements in GaN."], "members": [{"member": "Ti", "r²SCAN+rVV10": 1.1, "r²SCAN": 0.9, "PBEsol": 1.1, "LDA": 1.3}, {"member": "Zr", "r²SCAN+rVV10": 2.2, "r²SCAN": 1.9, "PBEsol": 2.1, "LDA": 2.5}, {"member": "Hf", "r²SCAN+rVV10": 2.1, "r²SCAN": 1.8, "PBEsol": 2.0, "LDA": 2.3}, {"member": "Si", "r²SCAN+rVV10": 0.8, "r²SCAN": 0.6, "PBEsol": 0.8, "LDA": 0.9}], "agreement": {"margin": 0.15, "all methods": {"on_each_member's_sign": {"agree": 4, "disagree": 0}, "on_each_pair's_order": {"agree": 5, "disagree": 0, "too_close_to_tell": 1}}, "r²SCAN against r²SCAN+rVV10": {"on_each_member's_sign": {"agree": 4, "disagree": 0}, "on_each_pair's_order": {"agree": 5, "disagree": 0, "too_close_to_tell": 1}, "mean_difference": -0.25, "mean_absolute_difference_as_percent_of_the_mean_size": 16.1, "mean_absolute_difference_in_changes_between_members_as_percent_of_their_mean_size": 7.7}, "PBEsol against r²SCAN+rVV10": {"on_each_member's_sign": {"agree": 4, "disagree": 0}, "on_each_pair's_order": {"agree": 5, "disagree": 0, "too_close_to_tell": 1}, "mean_difference": -0.05, "mean_absolute_difference_as_percent_of_the_mean_size": 3.2, "mean_absolute_difference_in_changes_between_members_as_percent_of_their_mean_size": 7.7}, "LDA against r²SCAN+rVV10": {"on_each_member's_sign": {"agree": 4, "disagree": 0}, "on_each_pair's_order": {"agree": 5, "disagree": 0, "too_close_to_tell": 1}, "mean_difference": 0.2, "mean_absolute_difference_as_percent_of_the_mean_size": 12.9, "mean_absolute_difference_in_changes_between_members_as_percent_of_their_mean_size": 11.5}}}, {"quantity": "the wurtzite phase's C33, in GPa", "methods_and_checks": ["DFT, for one domain at 0 K, from structures that the learned potential PET-MAD proposed. Each functional has its own relaxations. Against measurements, the stiffness of stress-free cells in r²SCAN+rVV10 had errors of −2 to +5% (5 values) in GaN."], "members": [{"member": "Ti", "r²SCAN+rVV10": 386.0, "r²SCAN": 381.0, "PBEsol": 364.0, "LDA": 389.0}, {"member": "Zr", "r²SCAN+rVV10": 362.0, "r²SCAN": 358.0, "PBEsol": 341.0, "LDA": 364.0}, {"member": "Hf", "r²SCAN+rVV10": 365.0, "r²SCAN": 361.0, "PBEsol": 344.0, "LDA": 367.0}, {"member": "Si", "r²SCAN+rVV10": 425.0, "r²SCAN": 419.0, "PBEsol": 401.0, "LDA": 429.0}], "agreement": {"margin": 1.5, "all methods": {"on_each_member's_sign": {"agree": 4, "disagree": 0}, "on_each_pair's_order": {"agree": 6, "disagree": 0}}, "r²SCAN against r²SCAN+rVV10": {"on_each_member's_sign": {"agree": 4, "disagree": 0}, "on_each_pair's_order": {"agree": 6, "disagree": 0}, "mean_difference": -4.75, "mean_absolute_difference_as_percent_of_the_mean_size": 1.2, "mean_absolute_difference_in_changes_between_members_as_percent_of_their_mean_size": 3.3}, "PBEsol against r²SCAN+rVV10": {"on_each_member's_sign": {"agree": 4, "disagree": 0}, "on_each_pair's_order": {"agree": 6, "disagree": 0}, "mean_difference": -22.0, "mean_absolute_difference_as_percent_of_the_mean_size": 5.7, "mean_absolute_difference_in_changes_between_members_as_percent_of_their_mean_size": 4.8}, "LDA against r²SCAN+rVV10": {"on_each_member's_sign": {"agree": 4, "disagree": 0}, "on_each_pair's_order": {"agree": 6, "disagree": 0}, "mean_difference": 2.75, "mean_absolute_difference_as_percent_of_the_mean_size": 0.7, "mean_absolute_difference_in_changes_between_members_as_percent_of_their_mean_size": 3.3}}}]}